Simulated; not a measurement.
{"formula": "Rb2Ge2S5", "space_group": "C2/c", "property": "spin–orbit splittings at the band edges", "method": {"name": "r²SCAN with spin–orbit coupling", "program": "dft", "known_error": "In our tests on 11 semiconductors with no atom heavier than tellurium, r²SCAN's split-off energies were typically 5% under the measured ones (in Carrier and Wei, arXiv:cond-mat/0403409), while its gaps are usually too narrow, and its spin splittings have had only one test against measurement (Sakano et al., arXiv:1205.3005)."}, "notes": ["The bands, and so the gap, were made self-consistent with spin–orbit coupling, with no atom moved.", "The crystal has an inversion, which with time reversal keeps every level twofold, so no band's spins are split.", "Coordinates of k are in the reciprocal axes of the conventional cell.", "The remaining notes are on the crystal's structure and ground state.", "The gap in r²SCAN+rVV10 is typically 20 to 30% too narrow, by our tests."], "structure": {"cell": {"a": 15.315, "b": 15.375, "c": 9.082, "beta": 106.94}, "sites": [["Rb", "8f", 0.1345, 0.0716, 0.1314], ["Rb", "8f", 0.1555, 0.3646, 0.3801], ["Ge", "8f", 0.0673, 0.2035, 0.6177], ["Ge", "8f", 0.1074, 0.3733, 0.9065], ["S", "4e", 0, 0.542, 0.25], ["S", "4e", 0, 0.8847, 0.25], ["S", "8f", 0.0422, 0.2847, 0.0414], ["S", "8f", 0.1201, 0.1261, 0.4703], ["S", "8f", 0.1753, 0.2876, 0.7691], ["S", "8f", 0.2092, 0.4483, 0.0632]], "relaxed_in": "r²SCAN+rVV10", "starting_structure": "a calculated one from the Materials Project"}, "values": {"r²SCAN_gap_without_the_coupling_eV": 2.91, "r²SCAN_gap_with_the_coupling_eV": 2.91, "valence_top_at": "near k = (0.08, 0, −0.46)", "conduction_bottom_at": "Γ", "valence_spin_splitting_meV": 0, "valence_spin_splitting_coefficient_α_eV_Å": 0, "conduction_spin_splitting_meV": 0, "conduction_spin_splitting_coefficient_α_eV_Å": 0}, "ground_state": {"method": "r²SCAN+rVV10", "program": "dft", "energy_above_hull_meV_per_atom": 0, "magnetic_order": "none"}, "notes_on_the_results": {"notes": ["Without the coupling, neither edge is a threefold level that lies clear of the other bands, so no split-off energy is given."]}, "run_times": {"this_property": ["r²SCAN single point (36 atoms, 12 k-points): 28 s on 4 vCPUs (AMD EPYC).", "r²SCAN single point (36 atoms, 48 k-points): 18 s on 16 vCPUs (AMD EPYC).", "r²SCAN single point with band energies, 4 runs (36 atoms, 12 k-points): from 14 s (bands at 9 k-points) to 29 s (bands at 46 k-points) on 16 vCPUs (AMD EPYC), summing to 74 s.", "r²SCAN+SOC single point with band energies (36 atoms, 12 k-points, with a search for the band edges over many further k-points): 41 s on 16 vCPUs (AMD EPYC).", "Together these used 37 vCPU-minutes."]}}